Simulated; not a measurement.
{"formula": "Sr3NiScO6", "space_group": "C2/c", "property": "refractive index and optical absorption", "method": {"name": "r²SCAN+U by independent particles, moved to HSE06's gap, without excitons, local fields, phonons or spin–orbit coupling", "program": "dft", "known_error": "We have no test on magnets, and in our tests on 54 other crystals with direct gaps over 1.2 eV, it missed the refractive index measured below the gap by 3% on average."}, "notes": ["The onsets share the error of HSE06's gap. In our tests on 44 magnetic insulators of 3d metals, HSE06 missed the measured gap, mostly an edge of absorption, by 0.7 eV on average, and was usually too wide.", "Coordinates of k are in the reciprocal axes of the conventional cell.", "The remaining notes are on the crystal's structure and ground state.", "In our tests on oxides, the gap in r²SCAN with a U missed measured ones by 0.5 eV on average, and was about as often too wide as too narrow.", "r²SCAN+U can choose the wrong magnetic order, or give one to a crystal that really has none.", "With a U, an order of the d orbitals can distort a crystal far more than it really does."], "caution": "Some of these results are doubtful; see the notes after them.", "structure": {"cell": {"a": 8.934, "b": 9.641, "c": 6.787, "beta": 93.99}, "sites": [["Sr", "4e", 0, 0.1191, 0.25], ["Sr", "8f", 0.1866, 0.4333, 0.3795], ["Ni", "4c", 0.25, 0.25, 0], ["Sc", "4e", 0, 0.7458, 0.25], ["O", "8f", 0.0664, 0.3449, 0.0383], ["O", "8f", 0.1221, 0.0943, 0.9078], ["O", "8f", 0.2169, 0.3211, 0.7037]], "relaxed_in": "r²SCAN+U (U = 2.4 eV on Ni)", "starting_structure": "a calculated one from the Materials Project"}, "values": {"refractive_index_at_long_wavelengths": 2.04, "electronic_permittivity": 4.16, "refractive_index_at_589_nm": 2.15, "refractive_index_at_589_nm_by_polarisation": {"at 13° from c": 2.01, "along b": 2.1, "at 17° from a": 2.33}, "birefringence_at_long_wavelengths": 0.216, "birefringence_at_589_nm": 0.327, "abbe_number": null, "onset_of_direct_absorption_at_1_per_μm_eV": 2.38, "onset_above_band_gap_eV": 0.14, "onset_of_direct_absorption_at_10_per_μm_eV": 3.41, "direct_absorption_at_589_nm_per_μm": 0, "efficiency_of_an_ideal_solar_cell_0.5_μm_thick_by_direct_absorption_percent": 9.3}, "ground_state": {"method": "r²SCAN+U", "program": "dft", "energy_above_hull_meV_per_atom": 0, "magnetic_order": "ferromagnetic"}, "notes_on_the_results": {"notes": ["Every transition is moved up by 1.45 eV, which makes the least direct gap 2.37 eV, as in HSE06. The band gap in HSE06 is 2.24 eV, and without phonons nothing is absorbed between the two.", "The transition across r²SCAN+U's least direct gap, at a point near k = (0.17, 0, −0.49), is weak: its Kane energy 2|p|²/m is 0.02 eV, as a mean over polarisations. That is summed over the 2 transitions within about 0.03 eV of the lowest. No transition at that point up to 3.0 eV higher has a mean Kane energy of 1 eV.", "The polarisations' onsets lie close together: their spread, from where one reaches 1 per μm to where all do, is 0.07 eV.", "Up to 9 eV, the mean ε₂, smoothed, has peaks of 0.91 at 2.6 eV, 2.4 at 3.7 eV, 3.4 at 5.5 eV and 4.0 at 7.4 eV.", "The mean index rises by 0.0609 from 656 to 486 nm, for an Abbe number of 18.9, which doesn't count, since the crystal absorbs at or near those wavelengths.", "Sunlight (AM1.5G) offers 10.0 mA/cm² above the band gap of 2.24 eV, of which a film 500 nm thick on a mirror, with no reflection at its front, absorbs 5.2 by direct transitions. With only the radiative loss of a perfect absorber with that gap, a film's efficiency would be 9.3%. That is as uncertain as the absorption near the edge.", "The shift exceeds the gap that it corrects, so the strength of the absorption near the edge is uncertain. Where that absorption is strong, the index is uncertain too, even at long wavelengths. In a magnet one shift for all transitions is crude, and those within an ion's own shell, which colour many such crystals, are missing.", "The remaining notes are on the crystal's structure and ground state.", "The crystal's relaxation began in space group R-3c with 22 atoms in the primitive cell, and didn't keep that symmetry."]}, "run_times": {"this_property": ["HSE06 single point with band energies (22 atoms, 30 k-points, bands at 2 k-points, spin-polarised): 4.0 min on 16 vCPUs (AMD EPYC).", "r²SCAN+U single point with independent-particle optics, 2 runs (22 atoms, 144 k-points, spin-polarised): 58 s (1 k-point for the optics, 79 empty bands) and 14 min (114 empty bands) on 16 vCPUs (AMD EPYC).", "Together these used 5.2 vCPU-hours."]}}